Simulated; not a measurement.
{"formula": "MgInAs", "space_group": "R-3m", "property": "relaxed structure and formation energy", "method": {"name": "r²SCAN+rVV10", "program": "dft"}, "notes": ["A learned potential took the relaxation's first steps, and DFT finished it. No distortion of lower symmetry was looked for, except any that an order of spins or orbitals brings, so the crystal may be unstable against one.", "The hull is built from a list of measured and predicted phases of these elements, in the same method. Most of those were relaxed by a learned potential and then loosely by DFT, which in a few left the potential's cell as it was.", "The states at the Fermi level are averaged over about 0.1 eV.", "The formation energy is relative to hcp Mg, fcc In and grey As.", "Our list of phases has no other structure of this formula, so none was compared."], "structure": {"cell": {"a": 4.296, "c": 28.191}, "sites": [["Mg", "6c", 0, 0, 0.1324], ["In", "6c", 0, 0, 0.3726], ["As", "6c", 0, 0, 0.2299]], "relaxed_in": "r²SCAN+rVV10", "before_relaxation": {"source": "a calculated one from the Alexandria database", "space_group": "R-3m", "cell": {"a": 4.376, "c": 28.624}, "sites": [["Mg", "6c", 0, 0, 0.1326], ["In", "6c", 0, 0, 0.3743], ["As", "6c", 0, 0, 0.2293]]}}, "values": {"formation_energy_eV_per_atom": -0.38, "energy_above_hull_meV_per_atom": 134, "cohesive_energy_eV_per_atom": 2.89, "band_gap_eV": 0.0, "states_at_fermi_level_per_eV_per_atom": 0.17, "unenhanced_sommerfeld_coefficient_mJ_per_K2_per_mol_of_atoms": 0.4, "density_g_per_cm3": 4.73, "volume_Å3_per_atom": 25.03, "magnetic_order": "none", "dimensions_of_bonding": 3, "is_polar": false, "nearest_neighbours_Å": {"Mg–As": 2.61, "In–As": 3.07}, "neighbours": {"Mg": "4 As (3 at 2.61 and 1 at 2.75 Å), 3 Mg at 3.14 Å and 3 In at 3.61 Å [MgAs₄ tetrahedron]", "In": "3 As at 3.07 Å, 3 In at 3.32 Å and 3 Mg at 3.61 Å", "As": "4 Mg (3 at 2.61 and 1 at 2.75 Å) and 3 In at 3.07 Å"}, "lowest_mixture_of_other_formulas": [{"formula": "Mg3As2", "space_group": "Ia-3", "share_of_atoms": 0.556, "formation_energy_eV_per_atom": -0.78, "structure_is_from": "the Materials Project"}, {"formula": "InAs", "space_group": "F-43m", "share_of_atoms": 0.222, "formation_energy_eV_per_atom": -0.36, "structure_is_from": "the Materials Project"}, {"formula": "In", "share_of_atoms": 0.222}], "energy_above_that_mixture_meV_per_atom": 134}, "notes_on_the_results": {"notes": ["Through its 4 As, Mg shares edges with 3 Mg and 3 In, and corners with 6 Mg (Mg–As–Mg 111°) and 6 In. Through its 3 As, In shares edges with 3 Mg, and corners with 6 Mg and 6 In (In–As–In 89°).", "No moments survive from a start with parallel spins.", "Its electrons could fill whole bands, but these overlap the next by at least 1.03 eV."], "on_the_method": {"known_error": "On compounds with a large volume per atom in our tests, it missed measured formation enthalpies by 0.06 eV per atom and volumes by 1.7% on average. Its competing phases and elements may have used any of our builds. Put on one zero, their energies agreed within 0.13 meV per atom in nine of ten, but about one magnetic run in fifty ended in another state."}}, "run_times": {"relaxation_and_ground_state": ["The learned potential PET-MAD, first guess at the structure, which DFT may not use (6 atoms): 13 s on 4 vCPUs (AMD EPYC).", "r²SCAN+rVV10 single point, 3 runs (6 atoms): from 5 s (256 k-points, light settings) to 7 s (256 k-points, spin-polarised, light settings) on 4 vCPUs (Intel Xeon), summing to 18 s.", "r²SCAN+rVV10 relaxation, 2 runs (6 atoms): 11 s (722 k-points, 6 steps) and 13 s (338 k-points, 7 steps) on 16 vCPUs (AMD EPYC).", "r²SCAN+rVV10 single point with band energies (6 atoms, 392 k-points, bands at 156 k-points): 8 s on 16 vCPUs (AMD EPYC).", "Together these used 11 vCPU-minutes."]}}